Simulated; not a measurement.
{"formula": "Y2O2(SeO4)", "space_group": "I4_1/acd", "property": "shifts of the vibrations at Γ with pressure", "method": {"name": "harmonic modes at Γ, from force constants by perturbation theory in r²SCAN, in cells with 2% less and more volume, with the shape and atoms relaxed", "program": "The DFT code, with our own scripts for the modes and their slopes", "known_error": "In our tests on 14 insulators without moments, half of 62 measured slopes, all under 10 cm⁻¹ per GPa, were met within 0.4, and nine in ten within 1.1."}, "notes": ["A Grüneisen parameter is −d ln ν/d ln V, and a slope is that times the frequency over the bulk modulus, both at zero pressure and 0 K.", "In our tests, two codes' Grüneisen parameters differed by up to 0.15 for lines above 170 cm⁻¹, and mostly by up to 0.4 for those from 90 to 150, and none under 90 was compared. For a line near 90 cm⁻¹ that pressure softens fast, they were −5.9 and −4.4.", "Polar modes are taken at their transverse frequencies.", "The remaining notes are on the crystal's structure and ground state.", "The gap in r²SCAN is typically 20 to 30% too narrow, by our tests."], "structure": {"origin_choice": 2, "cell": {"a": 5.54, "c": 29.59}, "sites": [["Y", "16d", 0, 0.25, 0.0375], ["Se", "8a", 0, 0.25, 0.375], ["O", "16e", 0.2403, 0, 0.25], ["O", "32g", 0.1598, 0.0877, 0.8387]], "relaxed_in": "r²SCAN", "starting_structure": "a guess, made by putting other elements into another crystal's structure, and relaxing or resizing it with learned potentials"}, "values": {"highest_mode_slope_cm-1_per_GPa": 3.6, "highest_mode_gruneisen_parameter": 0.49, "least_gruneisen_parameter_of_modes_from_50_cm-1": 0.13, "modes": [{"frequency_cm-1": 59, "symmetry": "Eu", "allowed_in": "infrared", "gruneisen_parameter": 4.7, "slope_cm-1_per_GPa": 2.2, "kinetic_energy_and_motion": "Y 84%, O 15%"}, {"frequency_cm-1": 70, "symmetry": "Eg", "allowed_in": "Raman", "gruneisen_parameter": 2.8, "slope_cm-1_per_GPa": 1.6, "kinetic_energy_and_motion": "Se 50%, O 46%; shifts SeO₄ groups"}, {"frequency_cm-1": 99, "symmetry": "Eu", "allowed_in": "infrared", "gruneisen_parameter": 3.6, "slope_cm-1_per_GPa": 2.8, "kinetic_energy_and_motion": "O 37%, Y 33%, Se 30%; shifts SeO₄ groups"}, {"frequency_cm-1": 139, "symmetry": "B2u", "allowed_in": "neither Raman nor infrared", "gruneisen_parameter": 2.9, "slope_cm-1_per_GPa": 3.2, "kinetic_energy_and_motion": "Y 52%, O 48%"}, {"frequency_cm-1": 142, "symmetry": "A1g", "allowed_in": "Raman", "gruneisen_parameter": 4.9, "slope_cm-1_per_GPa": 5.5, "kinetic_energy_and_motion": "O 100%; turns SeO₄ groups"}, {"frequency_cm-1": 142, "symmetry": "B2u", "allowed_in": "neither Raman nor infrared", "gruneisen_parameter": 3.6, "slope_cm-1_per_GPa": 4.1, "kinetic_energy_and_motion": "O 68%, Y 32%; turns SeO₄ groups"}, {"frequency_cm-1": 148, "symmetry": "B1g", "allowed_in": "Raman", "gruneisen_parameter": 1.5, "slope_cm-1_per_GPa": 1.7, "kinetic_energy_and_motion": "Se 49%, O 37%; shifts SeO₄ groups"}, {"frequency_cm-1": 153, "symmetry": "Eg", "allowed_in": "Raman", "gruneisen_parameter": 1.6, "slope_cm-1_per_GPa": 2.0, "kinetic_energy_and_motion": "Y 53%, Se 34%"}, {"frequency_cm-1": 156, "symmetry": "Eg", "allowed_in": "Raman", "gruneisen_parameter": 2.6, "slope_cm-1_per_GPa": 3.2, "kinetic_energy_and_motion": "Y 86%"}, {"frequency_cm-1": 156, "symmetry": "Eu", "allowed_in": "infrared", "gruneisen_parameter": 1.4, "slope_cm-1_per_GPa": 1.8, "kinetic_energy_and_motion": "Y 81%"}, {"frequency_cm-1": 161, "symmetry": "Eu", "allowed_in": "infrared", "gruneisen_parameter": 2.8, "slope_cm-1_per_GPa": 3.6, "kinetic_energy_and_motion": "Se 46%, O 39%; shifts SeO₄ groups"}, {"frequency_cm-1": 167, "symmetry": "Eg", "allowed_in": "Raman", "gruneisen_parameter": 2.7, "slope_cm-1_per_GPa": 3.5, "kinetic_energy_and_motion": "Y 72%, O 23%"}, {"frequency_cm-1": 172, "symmetry": "A2g", "allowed_in": "neither Raman nor infrared", "gruneisen_parameter": 1.97, "slope_cm-1_per_GPa": 2.7, "kinetic_energy_and_motion": "Y 98%"}, {"frequency_cm-1": 173, "symmetry": "Eg", "allowed_in": "Raman", "gruneisen_parameter": 1.57, "slope_cm-1_per_GPa": 2.1, "kinetic_energy_and_motion": "Y 54%, O 24%, Se 22%"}, {"frequency_cm-1": 173, "symmetry": "B1u", "allowed_in": "neither Raman nor infrared", "gruneisen_parameter": 1.93, "slope_cm-1_per_GPa": 2.6, "kinetic_energy_and_motion": "Y 98%"}, {"frequency_cm-1": 174, "symmetry": "B2g", "allowed_in": "Raman", "gruneisen_parameter": 1.69, "slope_cm-1_per_GPa": 2.3, "kinetic_energy_and_motion": "Y 98%"}, {"frequency_cm-1": 175, "symmetry": "Eu", "allowed_in": "infrared", "gruneisen_parameter": 1.3, "slope_cm-1_per_GPa": 1.8, "kinetic_energy_and_motion": "O 87%; turns SeO₄ groups"}, {"frequency_cm-1": 176, "symmetry": "A1u", "allowed_in": "neither Raman nor infrared", "gruneisen_parameter": 1.61, "slope_cm-1_per_GPa": 2.2, "kinetic_energy_and_motion": "Y 99%"}, {"frequency_cm-1": 177, "symmetry": "Eg", "allowed_in": "Raman", "gruneisen_parameter": 0.51, "slope_cm-1_per_GPa": 0.7, "kinetic_energy_and_motion": "O 70%, Y 26%; turns SeO₄ groups"}, {"frequency_cm-1": 178, "symmetry": "A2u", "allowed_in": "infrared", "gruneisen_parameter": 2.81, "slope_cm-1_per_GPa": 4.0, "kinetic_energy_and_motion": "Y 42%, O 33%, Se 25%; shifts SeO₄ groups"}, {"frequency_cm-1": 212, "symmetry": "B2g", "allowed_in": "Raman", "gruneisen_parameter": 1.41, "slope_cm-1_per_GPa": 2.4, "kinetic_energy_and_motion": "Se 63%, O 36%; shifts SeO₄ groups"}, {"frequency_cm-1": 227, "symmetry": "A1u", "allowed_in": "neither Raman nor infrared", "gruneisen_parameter": 1.38, "slope_cm-1_per_GPa": 2.5, "kinetic_energy_and_motion": "Se 69%, O 31%; shifts SeO₄ groups"}, {"frequency_cm-1": 256, "symmetry": "A2g", "allowed_in": "neither Raman nor infrared", "gruneisen_parameter": 2.29, "slope_cm-1_per_GPa": 4.7, "kinetic_energy_and_motion": "O 99%; turns SeO₄ groups"}, {"frequency_cm-1": 257, "symmetry": "B1u", "allowed_in": "neither Raman nor infrared", "gruneisen_parameter": 2.28, "slope_cm-1_per_GPa": 4.6, "kinetic_energy_and_motion": "O 99%; turns SeO₄ groups"}, {"frequency_cm-1": 258, "symmetry": "A1g", "allowed_in": "Raman", "gruneisen_parameter": 1.3, "slope_cm-1_per_GPa": 2.7, "kinetic_energy_and_motion": "Y 92%"}, {"frequency_cm-1": 261, "symmetry": "Eu", "allowed_in": "infrared", "gruneisen_parameter": 1.33, "slope_cm-1_per_GPa": 2.7, "kinetic_energy_and_motion": "Y 91%"}, {"frequency_cm-1": 265, "symmetry": "Eg", "allowed_in": "Raman", "gruneisen_parameter": 1.26, "slope_cm-1_per_GPa": 2.6, "kinetic_energy_and_motion": "Y 92%"}, {"frequency_cm-1": 271, "symmetry": "B1g", "allowed_in": "Raman", "gruneisen_parameter": 1.47, "slope_cm-1_per_GPa": 3.1, "kinetic_energy_and_motion": "Y 72%, O 20%"}, {"frequency_cm-1": 277, "symmetry": "A2u", "allowed_in": "infrared", "gruneisen_parameter": 1.12, "slope_cm-1_per_GPa": 2.5, "kinetic_energy_and_motion": "O 100%; bends SeO₄ groups"}, {"frequency_cm-1": 278, "symmetry": "B1g", "allowed_in": "Raman", "gruneisen_parameter": 1.09, "slope_cm-1_per_GPa": 2.4, "kinetic_energy_and_motion": "O 98%; bends SeO₄ groups"}, {"frequency_cm-1": 291, "symmetry": "Eu", "allowed_in": "infrared", "gruneisen_parameter": 1.0, "slope_cm-1_per_GPa": 2.3, "kinetic_energy_and_motion": "O 89%; turns SeO₄ groups"}, {"frequency_cm-1": 294, "symmetry": "Eg", "allowed_in": "Raman", "gruneisen_parameter": 0.89, "slope_cm-1_per_GPa": 2.1, "kinetic_energy_and_motion": "O 87%; turns SeO₄ groups"}, {"frequency_cm-1": 306, "symmetry": "A2u", "allowed_in": "infrared", "gruneisen_parameter": 1.91, "slope_cm-1_per_GPa": 4.6, "kinetic_energy_and_motion": "O 99%; stretches Y–O"}, {"frequency_cm-1": 310, "symmetry": "B2u", "allowed_in": "neither Raman nor infrared", "gruneisen_parameter": 1.94, "slope_cm-1_per_GPa": 4.8, "kinetic_energy_and_motion": "O 99%; stretches Y–O"}, {"frequency_cm-1": 317, "symmetry": "Eu", "allowed_in": "infrared", "gruneisen_parameter": 1.7, "slope_cm-1_per_GPa": 4.3, "kinetic_energy_and_motion": "O 92%; stretches Y–O"}, {"frequency_cm-1": 324, "symmetry": "A1g", "allowed_in": "Raman", "gruneisen_parameter": 1.77, "slope_cm-1_per_GPa": 4.5, "kinetic_energy_and_motion": "O 93%; stretches Y–O"}, {"frequency_cm-1": 328, "symmetry": "B1g", "allowed_in": "Raman", "gruneisen_parameter": 1.72, "slope_cm-1_per_GPa": 4.5, "kinetic_energy_and_motion": "O 86%; stretches Y–O"}, {"frequency_cm-1": 355, "symmetry": "A2g", "allowed_in": "neither Raman nor infrared", "gruneisen_parameter": 0.57, "slope_cm-1_per_GPa": 1.6, "kinetic_energy_and_motion": "O 100%"}, {"frequency_cm-1": 356, "symmetry": "Eg", "allowed_in": "Raman", "gruneisen_parameter": 1.42, "slope_cm-1_per_GPa": 4.0, "kinetic_energy_and_motion": "O 98%; stretches Y–O"}, {"frequency_cm-1": 362, "symmetry": "Eu", "allowed_in": "infrared", "gruneisen_parameter": 1.84, "slope_cm-1_per_GPa": 5.3, "kinetic_energy_and_motion": "O 81%, Y 18%; stretches Y–O"}, {"frequency_cm-1": 364, "symmetry": "B1u", "allowed_in": "neither Raman nor infrared", "gruneisen_parameter": 0.26, "slope_cm-1_per_GPa": 0.8, "kinetic_energy_and_motion": "O 100%; bends SeO₄ groups"}, {"frequency_cm-1": 369, "symmetry": "B2g", "allowed_in": "Raman", "gruneisen_parameter": 1.18, "slope_cm-1_per_GPa": 3.4, "kinetic_energy_and_motion": "O 94%; stretches Y–O"}, {"frequency_cm-1": 374, "symmetry": "A2g", "allowed_in": "neither Raman nor infrared", "gruneisen_parameter": 0.9, "slope_cm-1_per_GPa": 2.7, "kinetic_energy_and_motion": "O 100%"}, {"frequency_cm-1": 395, "symmetry": "B2g", "allowed_in": "Raman", "gruneisen_parameter": 1.17, "slope_cm-1_per_GPa": 3.7, "kinetic_energy_and_motion": "O 100%; bends SeO₄ groups"}, {"frequency_cm-1": 395, "symmetry": "A1u", "allowed_in": "neither Raman nor infrared", "gruneisen_parameter": 1.16, "slope_cm-1_per_GPa": 3.6, "kinetic_energy_and_motion": "O 100%; bends SeO₄ groups"}, {"frequency_cm-1": 401, "symmetry": "Eg", "allowed_in": "Raman", "gruneisen_parameter": 0.48, "slope_cm-1_per_GPa": 1.5, "kinetic_energy_and_motion": "O 76%, Se 24%; bends SeO₄ groups"}, {"frequency_cm-1": 401, "symmetry": "Eu", "allowed_in": "infrared", "gruneisen_parameter": 0.75, "slope_cm-1_per_GPa": 2.4, "kinetic_energy_and_motion": "O 78%, Se 20%; bends SeO₄ groups"}, {"frequency_cm-1": 403, "symmetry": "Eu", "allowed_in": "infrared", "gruneisen_parameter": 1.33, "slope_cm-1_per_GPa": 4.3, "kinetic_energy_and_motion": "O 90%; stretches Y–O"}, {"frequency_cm-1": 424, "symmetry": "A2u", "allowed_in": "infrared", "gruneisen_parameter": 0.27, "slope_cm-1_per_GPa": 0.9, "kinetic_energy_and_motion": "O 71%, Se 28%; bends SeO₄ groups"}, {"frequency_cm-1": 449, "symmetry": "Eg", "allowed_in": "Raman", "gruneisen_parameter": 0.78, "slope_cm-1_per_GPa": 2.8, "kinetic_energy_and_motion": "O 91%; bends SeO₄ groups"}, {"frequency_cm-1": 450, "symmetry": "Eu", "allowed_in": "infrared", "gruneisen_parameter": 0.79, "slope_cm-1_per_GPa": 2.8, "kinetic_energy_and_motion": "O 91%; bends SeO₄ groups"}, {"frequency_cm-1": 460, "symmetry": "B1g", "allowed_in": "Raman", "gruneisen_parameter": 0.13, "slope_cm-1_per_GPa": 0.5, "kinetic_energy_and_motion": "O 83%, Se 17%; bends SeO₄ groups"}, {"frequency_cm-1": 486, "symmetry": "A1u", "allowed_in": "neither Raman nor infrared", "gruneisen_parameter": 0.56, "slope_cm-1_per_GPa": 2.2, "kinetic_energy_and_motion": "O 88%; bends SeO₄ groups"}, {"frequency_cm-1": 487, "symmetry": "B2g", "allowed_in": "Raman", "gruneisen_parameter": 0.56, "slope_cm-1_per_GPa": 2.2, "kinetic_energy_and_motion": "O 88%; bends SeO₄ groups"}, {"frequency_cm-1": 492, "symmetry": "B2u", "allowed_in": "neither Raman nor infrared", "gruneisen_parameter": 0.7, "slope_cm-1_per_GPa": 2.7, "kinetic_energy_and_motion": "O 99%; bends SeO₄ groups"}, {"frequency_cm-1": 493, "symmetry": "A1g", "allowed_in": "Raman", "gruneisen_parameter": 0.7, "slope_cm-1_per_GPa": 2.7, "kinetic_energy_and_motion": "O 99%; bends SeO₄ groups"}, {"frequency_cm-1": 517, "symmetry": "A2u", "allowed_in": "infrared", "gruneisen_parameter": 0.86, "slope_cm-1_per_GPa": 3.5, "kinetic_energy_and_motion": "O 93%; stretches Y–O"}, {"frequency_cm-1": 517, "symmetry": "Eg", "allowed_in": "Raman", "gruneisen_parameter": 1.3, "slope_cm-1_per_GPa": 5.3, "kinetic_energy_and_motion": "O 99%; stretches Y–O"}, {"frequency_cm-1": 522, "symmetry": "Eg", "allowed_in": "Raman", "gruneisen_parameter": 1.31, "slope_cm-1_per_GPa": 5.4, "kinetic_energy_and_motion": "O 99%; stretches Y–O"}, {"frequency_cm-1": 588, "symmetry": "B2u", "allowed_in": "neither Raman nor infrared", "gruneisen_parameter": 0.95, "slope_cm-1_per_GPa": 4.4, "kinetic_energy_and_motion": "O 86%; stretches Y–O"}, {"frequency_cm-1": 600, "symmetry": "B1u", "allowed_in": "neither Raman nor infrared", "gruneisen_parameter": 1.05, "slope_cm-1_per_GPa": 5.0, "kinetic_energy_and_motion": "O 99%; stretches Y–O"}, {"frequency_cm-1": 600, "symmetry": "A1u", "allowed_in": "neither Raman nor infrared", "gruneisen_parameter": 1.04, "slope_cm-1_per_GPa": 5.0, "kinetic_energy_and_motion": "O 99%; stretches Y–O"}, {"frequency_cm-1": 605, "symmetry": "B2g", "allowed_in": "Raman", "gruneisen_parameter": 1.03, "slope_cm-1_per_GPa": 5.0, "kinetic_energy_and_motion": "O 99%; stretches Y–O"}, {"frequency_cm-1": 605, "symmetry": "A2g", "allowed_in": "neither Raman nor infrared", "gruneisen_parameter": 1.04, "slope_cm-1_per_GPa": 5.0, "kinetic_energy_and_motion": "O 99%; stretches Y–O"}, {"frequency_cm-1": 798, "symmetry": "Eu", "allowed_in": "infrared", "gruneisen_parameter": 0.6, "slope_cm-1_per_GPa": 3.8, "kinetic_energy_and_motion": "O 83%, Se 17%; stretches Se–O antisymmetrically"}, {"frequency_cm-1": 798, "symmetry": "Eg", "allowed_in": "Raman", "gruneisen_parameter": 0.6, "slope_cm-1_per_GPa": 3.8, "kinetic_energy_and_motion": "O 83%, Se 17%; stretches Se–O antisymmetrically"}, {"frequency_cm-1": 809, "symmetry": "A1g", "allowed_in": "Raman", "gruneisen_parameter": 0.45, "slope_cm-1_per_GPa": 2.9, "kinetic_energy_and_motion": "O 100%; stretches Se–O symmetrically"}, {"frequency_cm-1": 810, "symmetry": "B2u", "allowed_in": "neither Raman nor infrared", "gruneisen_parameter": 0.46, "slope_cm-1_per_GPa": 3.0, "kinetic_energy_and_motion": "O 100%; stretches Se–O symmetrically"}, {"frequency_cm-1": 818, "symmetry": "Eu", "allowed_in": "infrared", "gruneisen_parameter": 0.56, "slope_cm-1_per_GPa": 3.6, "kinetic_energy_and_motion": "O 76%, Se 23%; stretches Se–O antisymmetrically"}, {"frequency_cm-1": 818, "symmetry": "Eg", "allowed_in": "Raman", "gruneisen_parameter": 0.56, "slope_cm-1_per_GPa": 3.6, "kinetic_energy_and_motion": "O 76%, Se 23%; stretches Se–O antisymmetrically"}, {"frequency_cm-1": 827, "symmetry": "B1u", "allowed_in": "neither Raman nor infrared", "gruneisen_parameter": 0.53, "slope_cm-1_per_GPa": 3.4, "kinetic_energy_and_motion": "O 100%; stretches Se–O symmetrically"}, {"frequency_cm-1": 828, "symmetry": "A2g", "allowed_in": "neither Raman nor infrared", "gruneisen_parameter": 0.53, "slope_cm-1_per_GPa": 3.5, "kinetic_energy_and_motion": "O 100%; stretches Se–O symmetrically"}, {"frequency_cm-1": 843, "symmetry": "A1u", "allowed_in": "neither Raman nor infrared", "gruneisen_parameter": 0.6, "slope_cm-1_per_GPa": 4.0, "kinetic_energy_and_motion": "O 81%, Se 19%; stretches Se–O antisymmetrically"}, {"frequency_cm-1": 844, "symmetry": "B2g", "allowed_in": "Raman", "gruneisen_parameter": 0.6, "slope_cm-1_per_GPa": 4.0, "kinetic_energy_and_motion": "O 81%, Se 19%; stretches Se–O antisymmetrically"}, {"frequency_cm-1": 882, "symmetry": "A2u", "allowed_in": "infrared", "gruneisen_parameter": 0.54, "slope_cm-1_per_GPa": 3.7, "kinetic_energy_and_motion": "O 76%, Se 23%; stretches Se–O antisymmetrically"}, {"frequency_cm-1": 923, "symmetry": "B1g", "allowed_in": "Raman", "gruneisen_parameter": 0.49, "slope_cm-1_per_GPa": 3.6, "kinetic_energy_and_motion": "O 75%, Se 24%; stretches Se–O antisymmetrically"}], "bulk_modulus_GPa": 126, "percent_change_of_axes_for_1_percent_of_volume": {"a": 0.36, "c": 0.28}}, "ground_state": {"method": "r²SCAN", "program": "dft", "energy_above_hull_meV_per_atom": 0, "magnetic_order": "none"}, "notes_on_the_results": {"notes": ["A separate calculation of its harmonic spectrum, by frozen waves, found no imaginary mode at its own wavevectors."]}, "run_times": {"this_property": ["r²SCAN relaxation in a fixed cell, 5 runs (36 atoms, 100 k-points): from 12 s (1 step) to 50 s (5 steps) on 16 vCPUs, summing to 2.0 min.", "r²SCAN DFPT Γ-point phonons with their ground state, 3 runs (36 atoms, 25 k-points): 86 s to 2.0 min each on 16 vCPUs (Intel Xeon), summing to 5.3 min.", "Together these used 1.9 vCPU-hours."]}}